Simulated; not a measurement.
{"title": "Rh dissolved in NiSi", "series": ["Guests in NiSi, between the sites", "Guests in NiSi, on the Ni site", "Guests in NiSi, on the Si site", "Rh in silicides, between the sites", "Rh in silicides, on a metal's site", "Rh in silicides, on a non-metal's site"], "method": "Plane-wave PAW DFT in our DFT code, in a neutral periodic cell of the ideal crystal, of fixed size, at 0 K, with no zero-point energy or spin–orbit coupling. The learned potential PET-MAD-S 1.6 proposed starting structures, and gives none of the values. r²SCAN relaxed them with quicker settings: a 2×2×2 k-mesh, a smearing of 0.2 eV, coarser grids, larger cores for a host's late metals, and plane waves that fade out around 390 eV. r²SCAN's energies are single points at those structures, on a 6×6×6 mesh (interpolated from a coarser one) with that cutoff at 510 eV and a search for lower electronic and magnetic states, and are extrapolated from a smearing of 0.1 eV to none. PBEsol, RPBE and optB86b-vdW gave single points on the coarse mesh, with spin only where r²SCAN has moments and with those structures stretched to each one's own lattice, and take r²SCAN's correction for the mesh.", "definitions": "A solution energy is that of putting one guest atom in the crystal, and is positive where that costs energy. The guest comes from face-centred cubic Rh. A removed host atom goes to a reservoir at either of two limits. Each is where the host meets that pure element (face-centred cubic Ni; diamond-cubic Si) or, if that comes first, where the other element's vacancies cost nothing. Each method has its own limits, which are named as in r²SCAN. These are outer bounds, which ignore antisites, the host's other compounds and any that the guest would form. A relaxation volume is by how much the defect would swell the crystal at a fixed shape (which the bulk modulus also assumes), from the cell's pressure. The strain energy is roughly what that swelling would take off the solution energy, and hasn't been taken off. A route's highest saddle includes the making of any vacancy, and so is its activation energy in equilibrium, along its easiest direction. Routes and sites that aren't listed aren't compared, and may be lower.", "known_errors": "These solution energies haven't been checked against measurements. Interstitials' barriers in compounds haven't been checked against measurements. In compounds, activation energies were on average 51% off the measured ones, and 9 of 10 were too high. That misses our mark for the values. In tests, a final mesh 1.6 times as dense moved 9 solution energies by 0.03 eV on average (0.9% of their size, and 0.06 eV at most). Cells of twice the size moved 15 solution energies by 0.05 eV on average (1.4% of their size, and 0.19 eV at most). VASP in our DFT code's place moved 9 solution energies by 0.01 eV on average (0.3% of their size, and 0.03 eV at most).", "doubts": ["Some of these results are doubtful; see the notes after them."], "host": {"name": "NiSi", "structure": "MnP type", "space_group": "Pnma (62)", "r²SCAN lattice constants, Å": [5.113, 3.343, 5.57], "r²SCAN bulk modulus, GPa": 182, "supercell": "96 sites, at least 11.14 Å from their images", "formation energy, eV per atom": {"r²SCAN": -0.47, "PBEsol": -0.59, "RPBE": -0.46, "optB86b-vdW": -0.49}, "r²SCAN mean Bader charges, e": {"Ni": -0.53, "Si": 0.53}, "r²SCAN chemical potentials, in eV from the pure elements'": {"Ni-rich": {"Ni": 0.0, "Si": -0.95}, "Si-rich": {"Ni": -0.95, "Si": 0.0}}}, "sites": {"on the Ni site": {"solution energy, eV": {"against pure Ni": {"r²SCAN": -0.68, "PBEsol": -0.5, "RPBE": -0.64, "optB86b-vdW": -0.55}, "Ni-rich": {"r²SCAN": -0.68, "PBEsol": -0.5, "RPBE": -0.64, "optB86b-vdW": -0.55}, "Si-rich": {"r²SCAN": -1.63, "PBEsol": -1.68, "RPBE": -1.56, "optB86b-vdW": -1.53}}, "agreement": "r²SCAN, PBEsol, RPBE and optB86b-vdW put its value against pure Ni from -0.68 to -0.50 eV, a spread of 26% of r²SCAN's value.", "in r²SCAN": {"guest's nearest atoms' distances, Å": {"Si": [2.32, 2.35, 2.35, 2.42, 2.43, 2.44], "Ni": [2.66, 2.69, 2.74, 2.74]}, "guest's Bader charge, e": -1.19, "guest's Bader volume, Å³": 16.9, "guest's moment, μB": 0.0, "relaxation volume, Å³": 4.7, "those distances in the perfect crystal, Å": {"Si": [2.26, 2.31, 2.31, 2.36, 2.39, 2.39], "Ni": [2.65, 2.65, 2.69, 2.69]}, "guest's distance from the site, Å": 0.01, "largest move of a host atom, Å": 0.06, "strain energy of the fixed cell, eV": 0.01, "atoms around the guest (x y z from it, Å)": "Si 1.71 0.00 1.57; Si 0.95 1.71 -1.30; Si 0.96 -1.71 -1.30; Si -0.90 0.00 -2.25; Si -1.64 -1.69 0.62; Si -1.64 1.69 0.62; Ni 2.58 0.00 -0.68; Ni -2.60 0.00 -0.68; Ni 0.06 -1.70 2.14; Ni 0.06 1.70 2.14; Ni -0.02 -3.35 0.01; Ni -0.02 3.36 0.01; Si -0.89 0.00 3.37"}}, "on the Si site": {"solution energy, eV": {"against pure Si": {"r²SCAN": 1.63, "PBEsol": 1.87, "RPBE": 1.46, "optB86b-vdW": 1.61}, "Ni-rich": {"r²SCAN": 0.68, "PBEsol": 0.69, "RPBE": 0.54, "optB86b-vdW": 0.63}, "Si-rich": {"r²SCAN": 1.63, "PBEsol": 1.87, "RPBE": 1.46, "optB86b-vdW": 1.61}}, "agreement": "r²SCAN, PBEsol, RPBE and optB86b-vdW put its value against pure Si from 1.46 to 1.87 eV, a spread of 25% of r²SCAN's value.", "in r²SCAN": {"guest's nearest atoms' distances, Å": {"Si": [2.45, 2.45, 2.65, 3.04, 3.11, 3.13], "Ni": [2.45, 2.45, 2.61, 2.61, 2.61, 2.63, 3.13]}, "guest's Bader charge, e": -0.49, "guest's Bader volume, Å³": 15.9, "guest's moment, μB": 0.0, "relaxation volume, Å³": 2.0, "those distances in the perfect crystal, Å": {"Ni": [2.26, 2.31, 2.31, 2.36, 2.39, 2.39], "Si": [2.65, 2.65]}, "guest's distance from the site, Å": 0.34, "largest move of a host atom, Å": 0.37, "strain energy of the fixed cell, eV": 0.0, "atoms around the guest (x y z from it, Å)": "Si 1.52 -1.57 1.09; Ni 0.89 -1.97 -1.15; Si 1.52 1.58 1.09; Ni 0.89 1.98 -1.15; Ni -1.87 -1.79 -0.31; Ni -1.86 1.80 -0.31; Ni -1.89 0.01 1.80; Ni 0.69 0.00 2.54; Si 2.23 0.00 -1.43; Si -2.65 0.00 -1.47; Si -0.91 -1.69 -2.45; Si -0.91 1.71 -2.46; Ni 0.67 0.01 -3.06; Si -0.22 -3.33 0.29; Si -0.22 3.34 0.28"}}, "added, as an interstitial": {"solution energy, eV": {"r²SCAN": 0.07, "PBEsol": 0.21, "RPBE": 0.03, "optB86b-vdW": 0.14}, "agreement": "r²SCAN, PBEsol, RPBE and optB86b-vdW put it from 0.03 to 0.21 eV, a spread of 257% of r²SCAN's value.", "in r²SCAN": {"form": "The guest is on a site of Ni, 0.03 Å from its centre. An atom of Ni (4.7 Å from the guest) lies off the sites, 2.12 Å from an atom of Si.", "guest's nearest atoms' distances, Å": {"Si": [2.31, 2.35, 2.35, 2.42, 2.46, 2.46], "Ni": [2.6, 2.65, 2.74, 2.74]}, "guest's Bader charge, e": -1.17, "guest's Bader volume, Å³": 16.8, "guest's moment, μB": 0.0, "relaxation volume, Å³": 17.8, "atoms around the guest (x y z from it, Å)": "Si -1.70 0.00 -1.57; Si -0.94 -1.71 1.30; Si -0.94 1.71 1.30; Si 0.93 0.00 2.24; Si 1.65 1.71 -0.63; Si 1.65 -1.72 -0.63; Ni 2.54 0.00 0.57; Ni -2.56 0.00 0.69; Ni -0.05 1.71 -2.14; Ni -0.05 -1.72 -2.14; Ni 0.03 3.36 0.00; Ni 0.03 -3.37 0.00; Si 0.88 0.00 -3.34", "strain energy of the fixed cell, eV": 0.16}}}, "compared": {"Ni-rich": {"lowest of these sites": {"r²SCAN": "Ni site", "PBEsol": "Ni site", "RPBE": "Ni site", "optB86b-vdW": "Ni site"}, "each route's highest saddle over the guest on its lowest site, eV": {"as an interstitial": {"r²SCAN": 3.58, "PBEsol": 3.48, "RPBE": 3.23, "optB86b-vdW": 3.37}, "by Ni vacancies": {"r²SCAN": 4.67, "PBEsol": 4.52, "RPBE": 4.19, "optB86b-vdW": 4.36}, "by Si vacancies": {"r²SCAN": 2.82, "PBEsol": 2.64, "RPBE": 2.44, "optB86b-vdW": 2.57}}, "lowest of these routes": {"r²SCAN": "by Si vacancies", "PBEsol": "by Si vacancies", "RPBE": "by Si vacancies", "optB86b-vdW": "by Si vacancies"}}, "Si-rich": {"lowest of these sites": {"r²SCAN": "Ni site", "PBEsol": "Ni site", "RPBE": "Ni site", "optB86b-vdW": "Ni site"}, "each route's highest saddle over the guest on its lowest site, eV": {"as an interstitial": {"r²SCAN": 4.53, "PBEsol": 4.66, "RPBE": 4.15, "optB86b-vdW": 4.35}, "by Ni vacancies": {"r²SCAN": 3.72, "PBEsol": 3.34, "RPBE": 3.27, "optB86b-vdW": 3.38}, "by Si vacancies": {"r²SCAN": 5.66, "PBEsol": 6.18, "RPBE": 5.22, "optB86b-vdW": 5.51}}, "lowest of these routes": {"r²SCAN": "by Ni vacancies", "PBEsol": "by Ni vacancies", "RPBE": "by Ni vacancies", "optB86b-vdW": "by Ni vacancies"}}}, "notes_on_the_results": {"doubts": ["In r²SCAN the guest and a vacancy on the Si sites still repel by 0.23 eV when 4.51 Å apart. If that comes from the cell's size, that site's solution, binding and activation energies are off by up to as much.", "The route by Si vacancies has doubts, which its own record lists."]}, "run_times": ["r²SCAN relaxation of the perfect supercell, in our DFT code (96 atoms): 26 s on 16 vCPUs (AMD EPYC).", "r²SCAN single points at the full cutoff, on the fine mesh with a search for lower electronic states, and on the coarse mesh, in our DFT code, 12 runs (96 to 97 atoms): 740 to 3,912 s each on 16 vCPUs (AMD EPYC, Intel Xeon).", "single points in PBEsol, RPBE, optB86b-vdW, in our DFT code, 4 runs (96 to 97 atoms): 66 to 2,513 s each on 8 vCPUs (AMD EPYC, Intel Xeon).", "relaxations of a reference crystal or molecule in each functional, in our DFT code, 8 runs (1 to 8 atoms): 6 to 66 s each on 8 vCPUs (AMD EPYC).", "a search for single sites' forms with the learned potential PET-MAD-S 1.6, which only proposes structures, 2 runs (96 atoms): 85 to 94 s each on 4 vCPUs (AMD EPYC).", "r²SCAN relaxations of one site, in our DFT code, 2 runs (96 atoms): 114 to 120 s each on 8 vCPUs (Intel Xeon).", "a search for forms and paths with the learned potential PET-MAD-S 1.6, which only proposes structures, 2 runs (97 atoms): 963 to 1,297 s each on 8 vCPUs (Intel Xeon).", "a stretch of the search for the lowest path, which is many r²SCAN relaxations and elastic bands, in our DFT code (97 atoms): 2,703 s on 16 vCPUs (AMD EPYC)."]}